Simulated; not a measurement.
{"material": "perovskite SrTiO₃ with 1 Hf for Ti in 4 formula units, as a (001) film at −1% biaxial strain", "wanted": "its permittivity, soft modes and gap, as a capacitor's dielectric", "series": ["perovskite SrTiO₃ with 1 M for Ti in 4 formula units, as a (001) film at −1% biaxial strain: M changes", "perovskite SrTiO₃ with 1 Hf for Ti in 4 formula units, as a (001) film under biaxial strain: the strain changes"], "method": "Plane-wave PAW DFT in VASP 6.6.1 (a patched build, r10), at 0 K and without spin, in a neutral periodic cell, Sr₄Ti₃HfO₁₂. It has a cutoff of 600 eV, mostly the GW potentials, a correction for Pulay stress, and 16 k-points, moved a quarter of a step off Γ. The learned potential PET-MAD searched for distortions from 33 shaken starts, and PBEsol relaxed its lowest minimum. Each functional relaxed the atoms and the lattice itself, and went on downhill wherever a vibration at Γ was unstable, alone or with a strain, whose stiffness was taken from the learned potential. So only distortions with this cell's period were tried. The film is a bulk cell with no surfaces, which can stretch and shear out of its plane. Its strain is counted from the stress-free cell's lattice in the same functional, made cubic at its own volume, and is positive in tension. Force constants are by central differences: along all 57 directions in PBEsol, and along the soft and polar ones (15 in r²SCAN+rVV10 and 13 in the LDA) in the others, with PBEsol's between the rest. Optical permittivities and Born charges are by perturbation theory, which VASP doesn't have for meta-GGAs. So each permittivity that is labelled r²SCAN+rVV10 has that functional's structure and forces, but PBEsol's optical part and Born charges on that structure. For fields of 1 MV/cm, the atoms are relaxed at fixed strain under the field's forces on their zero-field Born charges, with the symmetry that the field leaves. Gaps are on a finer mesh through Γ. A hybrid's is for the r²SCAN+rVV10 structure, as PBEsol's gap there plus the hybrid's change from it on a coarse mesh. The dielectric-dependent hybrid is PBE0 with its share of exact exchange set to 1 over PBEsol's mean optical permittivity there.", "definitions": "Permittivities are relative and at fixed strain, for one domain with classical ions at 0 K, and have no part from moving walls, hopping defects or carriers. a, b and c are the conventional axes of the ideal perovskite structure, as this cell deforms them. Where it shears them, values along a, b and c are along the three perpendicular directions that lie nearest to them. A mean is a third of the trace. A numerical range is for every force constant being 0.1 eV/Å² stiffer or softer, and a permittivity is given as over a value where a direction that carries a dipole is too flat to resolve. The permittivity between two fields is the change in electric displacement over the change in field, each applied to the relaxed cell. An axis's soft mode is the lowest transverse vibration that gives at least a tenth of the ions' permittivity along it, or else the one that gives most. Where several give about a tenth, a slight change in the forces can change which that is. Even with no strain, a film's plane can split equal vibrations, and so their share. A negative frequency is an imaginary one. A polar distortion is one that allows a polarisation which the ions on their ideal sites wouldn't, and may be only a dopant's off-centring. Shifts are from the nearest ideal sites, less the anions' mean shift. Their polarisation has no part from the electrons, and includes that of the atoms that move around a dopant or vacancy, which isn't ferroelectricity. Space groups hold within 0.012 Å, and coordinations are Hoppe's effective ones. A cell's framework is the bonds of the cations on Ti's sites, up to 1.3 times each one's mean length. The cell counts as its phase while it keeps most of the ideal framework's bonds, gains few others, and keeps roughly its shape, so it may be tilted, distorted, or rebuilt around a dopant.", "known_errors": ["Against measurements, where the first method is judged by marks that were set beforehand. In these checks alone, a cell with any polar distortion counts as having a 1/ε of 0, since none of the measured crystals is ferroelectric.", "1/ε of titanates and KTaO₃ at room temperature, in r²SCAN+rVV10, PBEsol and the LDA: 5 values are off by a mean 46%, 61% and 32%, or with signs −43%, −61% and −12% (mark 20%). That misses. Scored again afterwards, with each polar cell's own permittivity: 5 values are off by a mean 36%, 42% and 32%, or with signs −33%, −41% and −12%.", "1/ε of rutile, titanates and BaZrO₃ under 50 K, in r²SCAN+rVV10, PBEsol and the LDA: 6 values are off by a mean 32%, 49% and 31%, or with signs −27%, −49% and −2.7% (mark 20%). That misses.", "1/ε between undoped oxides or their axes, in r²SCAN+rVV10, PBEsol and the LDA: 20 changes are off by 23%, 24% and 26% of their mean size (mark 50%); the sign is right in 20, 20 and 20 of 20 (mark 80%). That passes. Scored again afterwards, with each polar cell's own permittivity: 20 changes are off by 24%, 26% and 26% of their mean size; the sign is right in 20, 19 and 20 of 20.", "1/ε with doping or alloying, in rutile, perovskites and MgO, where Al in rutile has only a sign, in r²SCAN+rVV10, PBEsol and the LDA: 7 changes are off by 132%, 122% and 136% of their mean size (mark 50%); the sign is right in 8, 5 and 7 of 10 (mark 80%). That misses. Scored again afterwards, with each polar cell's own permittivity: 7 changes are off by 62%, 72% and 63% of their mean size; the sign is right in 8, 6 and 7 of 10.", "Whether a crystal, alloy or strained film is ferroelectric when cold, in r²SCAN+rVV10, PBEsol and the LDA: it's right in 17, 15 and 17 of 19 (mark 80%). That passes.", "Anatase's soft mode under strain, with no measurement on strained rutile, in r²SCAN+rVV10, PBEsol and the LDA: 3 changes are off by 113%, 121% and 62% of their mean size (mark 50%); the sign is right in 3, 3 and 3 of 3 (mark 100%). That misses.", "SrTiO₃'s permittivity between ±1 MV/cm at room temperature, from a fit that is probably extrapolated, and which of two directions in rutile a field lowers more, in r²SCAN+rVV10, PBEsol and the LDA: 1 value is off by 39%, 54% and 17%, or with signs 39%, 54% and 17% (mark 30%); the sign is right in 1, 1 and 1 of 1 (mark 100%). That misses.", "Undoped oxides' soft modes at room temperature, in r²SCAN+rVV10, PBEsol and the LDA: 11 values are off by a mean 17%, 27% and 15%, or with signs −14%, −27% and −9% (mark 15%). That misses.", "Lattice constants from rutile to RuO₂, IrO₂ and SnO₂, in r²SCAN+rVV10, PBEsol and the LDA: 6 changes are off by 10%, 17% and 16% of their mean size (mark 20%); the sign is right in 6, 6 and 6 of 6 (mark 100%). That passes.", "Undoped oxides' lattice constants at room temperature, in r²SCAN+rVV10, PBEsol and the LDA: 12 values are off by a mean 0.2%, 0.3% and 1.2%, or with signs −0.2%, −0.3% and −1.2% (mark 0.5%). That passes.", "Undoped oxides' optical permittivity, which for the first method is PBEsol's on its structure, in r²SCAN+rVV10, PBEsol and the LDA: 7 values are off by a mean 15%, 16% and 15%, or with signs 15%, 16% and 15% (mark 10%). That misses.", "Undoped oxides' gaps, mostly optical ones, in HSE06, the dielectric-dependent hybrid, r²SCAN+rVV10, PBEsol and the LDA: 18 values are off by a mean 8%, 6%, 29%, 42% and 40%, or with signs −2.6%, 3.0%, −29%, −42% and −40% (mark 10%); 11 changes are off by 38%, 20%, 38%, 48% and 43% of their mean size (mark 50%); the sign is right in 10, 11, 10, 9 and 10 of 11 (mark 80%). That passes.", "Undoped SrTiO₃ is slightly ferroelectric here in r²SCAN+rVV10 and PBEsol, but not in the LDA, so a change that undoes this can raise its permittivity. The real crystal isn't polar even when cold, because of its ions' quantum motion, which is left out here.", "A ferroelectric cell's permittivity is that of one frozen domain. So a dopant or strain that makes it more polar can lower it here, and yet raise it at room temperature, by bringing the Curie point nearer. No such permittivity has a check against measurements.", "A finer k-mesh moved a soft mode's force constant by up to 0.1 eV/Å² in rutile, anatase and SrTiO₃, which is about 3% of a permittivity of 100, and 30% of one of 1,000. Equivalent axes can differ by as much. Four cases were repeated whole on finer meshes, which moved their gaps by under 1%.", "In the first 63 repeats in Quantum ESPRESSO, with other potentials, PBEsol's 1/ε differed by a median 3%. Soft crystals differed more: KTaO₃'s permittivity was about 330 here and 2,500 there, and BaO's 109 and 75.", "A doped cell is one arrangement, and not an average over them. So the arrangement, and the cell's shape, can decide the sign of a change, and of a trend with the share.", "The learned potential slightly favours polar forms. Of the first 135 cells that were searched again from another seed, two ended lower, by 1 and 4 meV per formula unit. "], "doubts": ["Some of these results are doubtful; see the notes after them."], "static_permittivity_normal_to_the_film": {"r²SCAN+rVV10": 42.5, "PBEsol": 44.9, "LDA": 48.1}, "static_permittivity_along_a_b_c": {"r²SCAN+rVV10": [361, 361, 42.5], "PBEsol": [413, 386, 44.9], "LDA": [198, 197, 48.1]}, "mean_static_permittivity": {"r²SCAN+rVV10": 255, "PBEsol": 281, "LDA": 148}, "principal_static_permittivities": {"r²SCAN+rVV10": [42.5, 361, 361], "PBEsol": [44.9, 375, 424], "LDA": [48.1, 191, 203]}, "optical_permittivity_along_a_b_c": {"PBEsol on the r²SCAN+rVV10 structure": [5.68, 5.68, 5.48], "PBEsol": [5.66, 5.66, 5.46], "LDA": [5.72, 5.72, 5.57]}, "normal to the film": {"static_permittivity's_numerical_range": {"r²SCAN+rVV10": [41.7, 43.4], "PBEsol": [43.1, 48.0], "LDA": [47.1, 49.2]}, "permittivity_between_fields_of_±1_MV_per_cm": {"r²SCAN+rVV10": 43.6, "PBEsol": 46.6, "LDA": 52.3}, "polarisation_gained_in_each_field_uC_per_cm2": {"r²SCAN+rVV10": [4.06, 3.48], "PBEsol": [4.14, 3.94], "LDA": [5.29, 3.8]}, "energy_stored_in_each_field_J_per_cm3": {"r²SCAN+rVV10": [2.12, 1.67], "PBEsol": [2.12, 1.98], "LDA": [2.92, 1.85]}}, "soft_mode_along_a_b_c_per_cm": {"r²SCAN+rVV10": [43, 43, 169], "PBEsol": [29, 28, 162], "LDA": [85, 85, 174]}, "its_share_of_the_ions'_permittivity": {"r²SCAN+rVV10": [0.27, 0.27, 0.29], "PBEsol": [0.23, 0.19, 0.36], "LDA": [0.39, 0.29, 0.25]}, "the_cell's_lowest_and_highest_optical_vibration_per_cm": {"PBEsol": [28, 832]}, "gap_eV": {"r²SCAN+rVV10": 2.47, "PBEsol": 2.12, "LDA": 2.1, "HSE06": 3.6, "dielectric-dependent hybrid": 3.68}, "dielectric-dependent_hybrid's_share_of_exact_exchange": 0.178, "space_group": {"r²SCAN+rVV10": "P4, with a polar distortion", "PBEsol": "P1, with a polar distortion", "LDA": "P1, with a polar distortion"}, "a_b_c_A": {"r²SCAN+rVV10": [3.906, 3.906, 4.003], "PBEsol": [3.902, 3.902, 4.0], "LDA": [3.864, 3.864, 3.964]}, "angles_deg": {"r²SCAN+rVV10": [90.0, 90.0, 90.0], "PBEsol": [90.0, 90.0, 90.0], "LDA": [90.0, 90.0, 90.0]}, "volume_per_formula_unit_A3": {"r²SCAN+rVV10": 61.08, "PBEsol": 60.91, "LDA": 59.18}, "mean_polar_shift_of_Ti_along_a_b_c_A": {"r²SCAN+rVV10": [0.0, 0.0, -0.086], "PBEsol": [0.017, 0.017, -0.09], "LDA": [0.001, 0.001, -0.074]}, "polarisation_of_the_ions'_shifts_by_formal_charges_uC_per_cm2": {"r²SCAN+rVV10": 9.6, "PBEsol": 10.6, "LDA": 8.4}, "mean_angle_at_the_anions_that_join_octahedra_deg": {"r²SCAN+rVV10": 169.8, "PBEsol": 168.1, "LDA": 168.1}, "as_a_film": {"normal_along_a_b_c": [0.0, 0.0, 1.0], "mean_stress_in_the_plane_GPa": {"r²SCAN+rVV10": -1.4, "PBEsol": -1.0, "LDA": -1.2}, "energy_over_the_stress-free_cell_meV_per_formula_unit": {"r²SCAN+rVV10": 2.2, "PBEsol": 1.9, "LDA": 1.5}}, "what_explains_them_in_r²SCAN+rVV10": {"by_element": {"Sr": {"mean_bond_A": 2.731, "shortest_bond_A": 2.565, "coordination": 10.7, "largest_shift_A": 0.11, "mean_PBEsol_born_charge_along_a_b_c_e": [2.49, 2.49, 2.63]}, "Hf": {"mean_bond_A": 2.053, "shortest_bond_A": 2.049, "coordination": 6.0, "largest_shift_A": 0.02, "mean_PBEsol_born_charge_along_a_b_c_e": [6.39, 6.39, 6.44]}, "Ti": {"mean_bond_A": 1.947, "shortest_bond_A": 1.855, "coordination": 5.8, "largest_shift_A": 0.13, "mean_PBEsol_born_charge_along_a_b_c_e": [6.88, 6.88, 6.16]}, "O": {"largest_shift_A": 0.39, "mean_PBEsol_born_charge_along_a_b_c_e": [-3.08, -3.08, -2.95]}}, "framework's_bonds": {"ideal": 24, "lost": 0, "new": 0}, "valence_edge": {"over_the_mean_potential_at_the_oxygen_cores_eV": 122.01, "elements'_shares": {"O": 0.97}}, "conduction_edge": {"over_the_mean_potential_at_the_oxygen_cores_eV": 124.48, "elements'_shares": {"Ti": 0.96}}}, "changes": {"from": "perovskite SrTiO₃ with 1 Hf for Ti in 4 formula units, as a (001) film at 0% biaxial strain", "1000 over the static permittivity normal to the film": {"r²SCAN+rVV10": 4.1, "PBEsol": 2.9, "LDA": 5.0, "methods_agree_on_the_sign": "yes"}, "1000 over the mean static permittivity": {"r²SCAN+rVV10": -7.9, "PBEsol": -9.8, "LDA": -1.9, "methods_agree_on_the_sign": "yes"}, "the permittivity between fields of ±1 MV/cm normal to the film": {"r²SCAN+rVV10": -13.6, "PBEsol": -7.6, "LDA": -138.7, "methods_agree_on_the_sign": "yes"}, "the gap, in eV": {"r²SCAN+rVV10": -0.18, "PBEsol": -0.23, "LDA": -0.09, "HSE06": -0.19, "dielectric-dependent hybrid": -0.22, "methods_agree_on_the_sign": "yes"}}, "r²SCAN+rVV10_structure": {"cell_A": [[3.906, 3.906, 0.0], [3.906, -3.906, 0.0], [0.0, 0.0, -8.007]], "fractional_positions": {"Sr": "0.0000 0.0000 0.4939; 0.0000 0.0000 0.0111; 0.5000 0.5000 0.4939; 0.5000 0.5000 0.0111", "Hf": "0.0000 0.5000 0.7500", "Ti": "0.0000 0.5000 0.2500; 0.5000 0.0000 0.7630; 0.5000 0.0000 0.2608", "O": "0.0000 0.5000 0.4909; 0.0000 0.5000 0.0061; 0.3068 0.2915 0.7473; 0.5000 0.0000 0.4924; 0.2347 0.2344 0.2475; 0.5000 0.0000 0.9975; 0.2085 0.8068 0.7473; 0.2656 0.7347 0.2475; 0.7915 0.1932 0.7473; 0.6932 0.7085 0.7473; 0.7344 0.2653 0.2475; 0.7653 0.7656 0.2475"}}, "notes_on_the_results": {"doubts": ["The functionals end in different space groups, which adds to their differences.", "The dopants have one of several orientations to the film, the same at every strain. In the stress-free cell, PBEsol's permittivity is 52.7 normal to this plane, and 52.7 to 120 over the planes that are equivalent without dopants or distortions.", "In r²SCAN+rVV10, PBEsol and the LDA the cell is polar, so its permittivity may be a frozen ferroelectric's, and far from that at room temperature."]}, "run_times": ["a search with the learned potential PET-MAD, 2 runs (20 atoms): 64 to 65 s each on 16 vCPUs (Intel Xeon).", "PBEsol relaxation in VASP, 5 runs (20 atoms): 229 to 389 s each on 16 vCPUs (AMD EPYC, Intel Xeon).", "PBEsol forces on displaced atoms in VASP, 14 runs (20 atoms): 642 to 1,537 s each on 16 vCPUs (AMD EPYC, Intel Xeon).", "r²SCAN+rVV10 relaxation in VASP, 3 runs (20 atoms): 624 to 1,263 s each on 16 vCPUs (AMD EPYC, Intel Xeon).", "PBEsol permittivity and Born charges by perturbation theory in VASP, 3 runs (20 atoms): 606 to 759 s each on 16 vCPUs (AMD EPYC).", "r²SCAN+rVV10 forces on displaced atoms in VASP, 12 runs (20 atoms): 552 to 1,258 s each on 16 vCPUs (AMD EPYC, Intel Xeon).", "r²SCAN+rVV10 relaxation under constant forces in VASP, 2 runs (20 atoms): 763 to 958 s each on 16 vCPUs (AMD EPYC, Intel Xeon).", "r²SCAN+rVV10 levels on a fine mesh in VASP (20 atoms): 464 s on 16 vCPUs (AMD EPYC).", "PBEsol relaxation under constant forces in VASP, 2 runs (20 atoms): 572 to 683 s each on 16 vCPUs (AMD EPYC).", "PBEsol levels on a fine mesh in VASP, 3 runs (20 atoms): 132 to 279 s each on 16 vCPUs (AMD EPYC, Intel Xeon).", "LDA relaxation in VASP, 2 runs (20 atoms): 358 to 380 s each on 16 vCPUs (AMD EPYC, Intel Xeon).", "LDA forces on displaced atoms in VASP, 6 runs (20 atoms): 218 to 730 s each on 16 vCPUs (AMD EPYC, Intel Xeon).", "LDA permittivity and Born charges by perturbation theory in VASP (20 atoms): 568 s on 16 vCPUs (AMD EPYC).", "LDA relaxation under constant forces in VASP, 2 runs (20 atoms): 245 to 251 s each on 16 vCPUs (AMD EPYC).", "LDA levels on a fine mesh in VASP (20 atoms): 201 s on 16 vCPUs (AMD EPYC).", "HSE06 single point in VASP, 2 runs (20 atoms): 391 to 544 s each on 32 vCPUs (AMD EPYC, Intel Xeon).", "dielectric-dependent hybrid single point in VASP (20 atoms): 553 s on 32 vCPUs (AMD EPYC)."]}